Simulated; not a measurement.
{"formula": "Ba3Sr", "space_group": "P-6m2", "property": "orbital make-up of the electronic states", "method": {"name": "r²SCAN, with Löwdin's projections of the states", "program": "our DFT code", "known_error": "In our tests on 61 crystals, our DFT code and VASP agreed within 0.05 eV on a centre and 1 point on a share nine times in ten, but another choice of orbitals often changes a share by 10 to 60% of itself, and typically moves a centre by 0.1 eV, or by 0.3 for an early metal's d and 0.7 for a metal's p."}, "notes": ["Our DFT code projects the states on free atoms' orbitals, made orthogonal by Löwdin's method, and our own script averages over energy, so counts and shares are approximate.", "A shell's centre is the mean energy of the middle 80% of its filled states, over all its element's atoms, and its marks are the means around their 10% and 90% points. Its count includes its share of the bonds, so a formally empty shell has one too.", "Energies are from the Fermi level, and states are counted down to −17 eV. A shell may have gaps between its marks, so its centre is a mean and needn't be a level. Weight in a distant band can pull a mark far out, and the centre too.", "Densities of states are of both spins, and are converged to about 5%, except beside narrow peaks and in dips. Those at the Fermi level are averaged over about 0.1 eV, so beside a steep edge they take in its tail.", "The rest of the states lies in shells that aren't named, such as most elements' outer s, or in no orbital, as between the atoms. Most metals' empty p shells aren't projected on, so their neighbours' counts and shares take in part of that weight.", "The empty d shells of Ba and Sr are projected on for the shares, and not for the counts.", "The d shells of Ba and Sr are wide enough to take in part of the neighbours' states, so their weight at the Fermi level can be too high.", "These states are calculated without spin–orbit coupling, which would split Ba 5p."], "caution": "The crystal's structure or ground state is in some doubt; see the notes after the results.", "values": {"filled_shells": {"Ba 5p": {"electrons_per_atom": 6.0, "centre_eV": -14.66, "lower_mark_eV": -14.8, "upper_mark_eV": -14.5}}, "states_at_the_fermi_level_per_eV_per_atom": 0.51, "mean_states_per_eV_per_atom_in_ranges_from_the_fermi_level": {"−1.5 to 0 eV": 1.07, "−0.3 to 0 eV": 0.87, "0 to 0.3 eV": 0.82, "0 to 1.5 eV": 1.77}, "shares_at_the_fermi_level_percent": {"Ba 5d": 63, "Sr 4d": 15, "the rest": 21}, "states_at_the_fermi_level_per_eV_per_atom_of_its_element": {"Ba 5d": 0.43, "Sr 4d": 0.31}}, "structure": {"cell": {"a": 4.533, "c": 14.473}, "sites": [["Ba", "1a", 0, 0, 0], ["Ba", "2h", "1/3", "2/3", 0.2525], ["Sr", "1b", 0, 0, 0.5]], "relaxed_in": "r²SCAN", "starting_structure": "a calculated one from the Alexandria database"}, "ground_state": {"method": "r²SCAN", "program": "our DFT code", "energy_above_hull_meV_per_atom": 0, "magnetic_order": "none", "kind_of_order_is_decided_in_this_method": false}, "notes_on_the_results": {"notes": ["Within 1.5 eV of the Fermi level the density of states, per eV and atom and averaged over about 0.1 eV, is highest (3.36) at +1.45 eV. Within 1.5 eV of the Fermi level it is lowest (0.51) at the Fermi level.", "The remaining notes are on the crystal's structure and ground state.", "No moments are counted, by the atomic spheres and the net moment, but the run that gives the ground state's energy is spin-polarised, which the real crystal may not be. Its spin density's absolute value adds up to 0.70 μB per atom. Other results here may be for a state without spin. A rougher run with a net moment of 1 μB held in the primitive cell lay 51 meV per atom lower, so a state with moments probably lies lower."]}, "run_times": {"this_property": ["Our DFT code, r²SCAN single point with density of states, 6 runs (4 atoms, 1,445-point k-mesh for the density of states, spin-polarised): from 60 s (243 k-points) to 4.2 min (784 k-points) on 16 vCPUs, summing to 13 min.", "Of these, the runs added for the analysis of the shells (methods run: r²SCAN) used 85 vCPU-minutes.", "Of these, the runs added for the analysis of the Fermi level (methods run: r²SCAN) used 2.1 vCPU-hours.", "A calculation may also rest on runs that weren't added for it."]}}